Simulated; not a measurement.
{"formula": "C30H22N2S6", "space_group": "P-1", "property": "band gap", "method": {"name": "HSE06, without phonons or spin–orbit coupling, but for the values that name the coupling", "program": "dft", "known_error": ""}, "notes": ["The change that spin–orbit coupling makes to the gap is from HSE06 made self-consistent with it."], "values": {"band_gap_eV": 0.58, "gap_type": "direct", "valence_top_at": "Γ", "conduction_bottom_at": "Γ", "least_direct_gap_eV": 0.58, "band_gap_with_spin_orbit_eV": 0.58, "least_direct_gap_with_spin_orbit_eV": 0.58}, "structure": {"cell": {"a": 7.263, "b": 8.115, "c": 11.628, "alpha": 69.03, "beta": 77.05, "gamma": 92.85}, "sites": [["C", "2i", 0.0132, 0.4451, 0.2154], ["C", "2i", 0.0912, 0.3154, 0.2949], ["C", "2i", 0.1205, 0.5514, 0.0918], ["C", "2i", 0.1516, 0.852, 0.2478], ["C", "2i", 0.281, 0.2888, 0.2533], ["C", "2i", 0.2925, 0.614, 0.3882], ["C", "2i", 0.3072, 0.5286, 0.0452], ["C", "2i", 0.3457, 0.7684, 0.8311], ["C", "2i", 0.3693, 0.6735, 0.4802], ["C", "2i", 0.3636, 0.1583, 0.3355], ["C", "2i", 0.3907, 0.3948, 0.1267], ["C", "2i", 0.419, 0.6361, 0.9154], ["C", "2i", 0.4328, 0.9591, 0.0575], ["C", "2i", 0.4524, 0.869, 0.7065], ["C", "2i", 0.4633, 0.817, 0.1666], ["H", "2i", 0.0106, 0.2333, 0.3913], ["H", "2i", 0.0533, 0.6522, 0.0322], ["H", "2i", 0.1324, 0.5343, 0.7525], ["H", "2i", 0.1432, 0.5553, 0.4286], ["H", "2i", 0.2024, 0.7968, 0.8603], ["H", "2i", 0.2934, 0.7765, 0.5006], ["H", "2i", 0.278, 0.0805, 0.4316], ["H", "2i", 0.3496, 0.5591, 0.5696], ["H", "2i", 0.3737, 0.5164, 0.3639], ["H", "2i", 0.3876, 0.9695, 0.6446], ["H", "2i", 0.5213, 0.7248, 0.4422], ["N", "2i", 0.3018, 0.7608, 0.2674], ["S", "2i", 0.055, 0.1761, 0.6488], ["S", "2i", 0.2024, 0.0116, 0.0919], ["S", "2i", 0.3346, 0.2657, 0.8269]], "relaxed_in": "r²SCAN+rVV10", "starting_structure": "a measured one from the Crystallography Open Database"}, "ground_state": {"method": "r²SCAN+rVV10", "program": "dft", "energy_above_hull_meV_per_atom": 162, "band_gap_eV": 0.24, "magnetic_order": "none"}, "notes_on_the_results": {"notes": ["The remaining notes are on the crystal's structure and ground state.", "Its volume ends 6% smaller than in the measured structure from which it began. The calculation leaves out thermal and zero-point expansion."]}, "run_times": {"this_property": ["HSE06 single point with band energies, 2 runs (60 atoms, 20 k-points): 56 s (bands at 6 k-points) and 81 s (bands at 7 k-points) on 32 vCPUs (Intel Xeon).", "HSE06 single point with band energies, 2 runs (60 atoms, 8 k-points): 31 s (bands at 4 k-points) and 51 s (bands at 7 k-points) on 16 vCPUs (Intel Xeon).", "r²SCAN+SOC single point with band energies (60 atoms, 24 k-points, with a search for the band edges over many further k-points): 24 s on 16 vCPUs (AMD EPYC).", "HSE06+SOC single point (60 atoms, 8 k-points): 4.7 min on 16 vCPUs (Intel Xeon).", "HSE06+SOC single point with band energies (60 atoms, 8 k-points, bands at 7 k-points): 6.5 min on 32 vCPUs (Intel Xeon).", "r²SCAN single point, 2 runs (60 atoms): 11 s (18 k-points) and 33 s (72 k-points) on 16 vCPUs (Intel Xeon).", "r²SCAN single point with band energies, 2 runs (60 atoms, 48 k-points): 28 s (bands at 7 k-points) and 73 s (bands at 154 k-points) on 16 vCPUs (Intel Xeon).", "Together these used 7.1 vCPU-hours."]}}